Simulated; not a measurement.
{"formula": "V6Cr5Ru", "space_group": "Immm", "property": "Mössbauer parameters", "of": {"nucleus": "99Ru"}, "method": {"name": "r²SCAN", "program": "dft", "known_error": "In our tests its isomer shifts missed 11 measured ones by 0.06 mm/s on average, of a range of 1.9."}, "notes": ["The parameters are for atoms at rest. Velocities are for the γ ray of 89.4 keV. The coupling is eQVzz, for the excited level's tabulated quadrupole moment Q of +231 mb (Stone, IAEA, INDC(NDS)-0833, 2021).", "The hyperfine field rests on the calculated magnetic order, leaves out its orbital and dipolar parts, which can be as large, and isn't given as a value. In our tests on two oxides, with parallel spins, it was 0.9 and 2.9 times the measured one.", "The isomer shift is against Ru metal, from the density at the nucleus by a straight line that is fitted to the measured shifts of 11 sites. Four of those are complex ions, which we calculated in salts of our own choice. We haven't compared this nucleus's calculated couplings with measured ones.", "The gradients are those of the magnetic state, whose order, uneven filling of the orbitals or slight distortion can give a site a gradient or an asymmetry that the structure's symmetry forbids.", "The remaining notes are on the crystal's structure and ground state.", "r²SCAN puts the magnetic metals Cr, Fe and Co too low in energy beside many of their compounds, so one that has been made can seem unstable, most of all where that element is among its competing phases.", "r²SCAN can give a metal moments that are too large, or that the real one lacks, and can choose the wrong order."], "caution": "Some of these results are doubtful; see the notes after them.", "structure": {"cell": {"a": 4.176, "b": 5.904, "c": 12.484}, "sites": [["V", "4g", 0, 0.2463, 0], ["V", "8l", 0, 0.2515, 0.3321], ["Cr", "2b", 0, 0.5, 0.5], ["Cr", "4i", 0, 0, 0.1662], ["Cr", "4j", 0.5, 0, 0.3324], ["Ru", "2c", 0.5, 0.5, 0]], "relaxed_in": "r²SCAN", "starting_structure": "a calculated one from the Alexandria database"}, "values": {"sites": {"Ru": {"isomer_shift_mm_per_s": 0.26, "quadrupole_coupling_mm_per_s": 0.03, "contact_hyperfine_field_T": null}}}, "ground_state": {"method": "r²SCAN", "program": "dft", "energy_above_hull_meV_per_atom": 32, "magnetic_order": "ferrimagnetic"}, "notes_on_the_results": {"notes": ["At Ru, a coarser mesh of k-points changes the quadrupole coupling by 0.01 mm/s.", "So its gradient, in 10²¹ V/m², isn't given as a value: Vzz = +0.43 along b and η = 0.22.", "At Ru the calculation gives a contact hyperfine field of −4.8 T, counted as positive along the crystal's net spin moment.", "By Löwdin's projections, Ru's d orbitals hold 7.36 electrons, and dxy + dx²−y² − (dxz + dyz)/2 − dz² is +0.01, with z along the axis of Vzz. These counts move charge from anions to cations, so they compare only between sites with like neighbours, and to about 0.03 electron. A positive imbalance makes Vzz more positive, but uneven p orbitals, which aren't counted, often outweigh it."]}, "run_times": {"this_property": ["r²SCAN single point with electric field gradients, 2 runs (12 atoms, spin-polarised): 42 s (560 k-points) and 85 s (1,125 k-points) on 16 vCPUs (AMD EPYC).", "r²SCAN single point (12 atoms, 560 k-points, spin-polarised): 55 s on 16 vCPUs (AMD EPYC).", "Together these used 49 vCPU-minutes."]}}